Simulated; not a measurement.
{"material": "Pb(111) on PbWO₄(001) (scheelite structure)", "family": "metal films on oxides and halides", "design": {"metal": "Pb(111)", "substrate": "PbWO4(001)"}, "interface": "Pb(111) on PbWO₄(001) (scheelite structure)", "metal_structure": "fcc", "model": "A clean film on a clean face, at 0 K. It is strained to a common cell with at least six of its atoms to a layer, and never to a smaller one or a multiple of that, even where the two lattices match, so it usually meets the face at many different sites. The work of adhesion is the work to part them, or twice the metal's surface energy if that is less. The contact angle follows from it by the Young–Dupré equation.", "method": "r²SCAN+rVV10 with PAW at 450 eV, in the DFT code. The learned potential PET-MAD searched for the face's reconstruction and the film's placing, and DFT relaxed the lowest that it found, with the ceramic's lower half held and the film's outer layers rigid. There is no dipole correction. Each material's crystal and surface energy, and an insulator's band edges, were calculated once beforehand, and aren't among this design's timed runs.", "check_against_measurements": {"summary": "The work of adhesion was compared with published wetting, mostly read at second hand (Harding 1970, Ogino 1973, Li 1992, Gladkikh 2015, and others). Nearly all is of liquid drops, whose works were divided by 0.78, the median ratio of the liquids' measured tensions to the calculated surface energies. On 46 pairs, changes were 0.73 J/m² off, against 0.84 for predicting none, but changes of substrate alone were no better than predicting none, and Fe, Co and Ni on silica came out about 1 J/m² too low. So the least change is supported only for a change of metal. A single contact angle, fitted to all pairs, does better, at 0.60. Pairs that reacted in the laboratory were left out, though some are allowed here, such as Ti on MgO. The angle was not scored, and the height and the barrier are unchecked. Three pairs that were found later, on Y₂O₃ and BaTiO₃, were missed by 0.4 to 0.6 J/m², and leave those figures nearly as they are. Only 16 of the listed crystals were compared, so the rest are unchecked, as are films of Sb, Bi and compounds.", "properties": {"work of adhesion": {"bar": "missed, with an error in a change of 0.73 J/m² where at most 0.45 was allowed, and 73% of signs right where 80% were needed", "least_change_taken_as_resolved": "0.8 J/m²"}}, "failed": {"a work of adhesion's change between two substrates": "an error in a change of 0.68 J/m², against a bar of 0.45 and 0.60 for predicting no change"}}, "known_limit": "The work to part is the strained film's, while the metal's surface energy is the unstrained one. The contact angle, the cap on the work of adhesion and any interface energy therefore mix the two, and may be biased where the strain changes the film's area by over 5%, as it does in this cell. The size of that bias wasn't calculated.", "warnings": ["A barrier below about 1 eV may be no barrier at all, since r²SCAN's Fermi level stops near its own conduction edge, which lies up to 0.8 eV below HSE06's.", "There is no Hubbard U, and no spin unless the metal is a magnet, so electrons that pass to the oxide's cations are poorly described.", "There is no spin–orbit coupling, which weakens the bonds of metallic bismuth, and lowers the conduction edge of a compound of lead or bismuth."], "work_of_adhesion_J_per_m2": 0.38, "work_to_part_J_per_m2": 0.38, "work_to_part_before_sides_relax_J_per_m2": 0.39, "work_to_part_by_PET_MAD_J_per_m2": 0.32, "given_back_as_sides_relax_J_per_m2": {"film": 0.0, "ceramic": 0.01}, "contact_angle_degrees": 101, "metal_surface_energy_J_per_m2": 0.47, "ceramic_surface_energy_mean_of_both_faces_J_per_m2": 0.52, "first_layer_above_highest_ceramic_atom_angstrom": 2.84, "first_layer_to_nearest_ceramic_atom": {"Pb–O": {"least_angstrom": 2.94, "mean_angstrom": 3.3, "film_atoms": 15, "film_atoms_near_the_least": 8, "near_means_within_angstrom": 0.35}, "Pb–Pb": {"least_angstrom": 3.73, "mean_angstrom": 4.3, "film_atoms": 15, "film_atoms_near_the_least": 3, "near_means_within_angstrom": 0.35}, "Pb–W": {"least_angstrom": 3.97, "mean_angstrom": 4.48, "film_atoms": 15, "film_atoms_near_the_least": 5, "near_means_within_angstrom": 0.35}}, "in_the_top_angstrom_of_a_cell_of_the_bare_face": "2 O and 1 Pb", "area_angstrom2": 148.6, "film_principal_strains": [-0.0156, -0.0527], "angle_as_laid_between_film_shortest_in_plane_bond_and_face_shortest_repeat_degrees": 12.5, "k_mesh": [2, 2, 1], "electron_barrier_with_HSE06_edges_eV": 0.76, "ceramic_HSE06_gap_on_its_mesh_eV": 4.36, "barrier_range_over_the_middle_atoms_eV": 0.37, "barrier_definition": "The bulk's HSE06 conduction edge, lined up on the electrostatic potential at the slab's middle atoms, less the slab's r²SCAN+rVV10 Fermi level. The range is the span of those atoms' line-ups. That span is between single sites of a thin, relaxed slab, and isn't the mean's error. In 173 test designs the innermost atoms alone moved the mean by at most about 0.25 eV.", "bulk_HSE06_and_r2SCAN_edges_seconds_on_16_CPUs": 376, "crystals": ["PbWO₄ is indexed in I41/a, with a = 5.452 Å, c = 11.933 Å, as DFT relaxed it. It started from the Crystallography Open Database's entry 9009813, which PET-MAD relaxed first."], "structure_relaxed_by_PET_MAD": {"cell_angstrom": [[5.452, 10.905, 0.0], [-10.905, 5.452, 0.0], [0.0, 0.0, 33.569]], "elements": ["O", "O", "O", "O", "O", "O", "O", "O", "O", "O", "Pb", "Pb", "Pb", "Pb", "Pb", "W", "W", "W", "W", "W", "O", "O", "O", "O", "O", "O", "O", "O", "O", "O", "O", "O", "O", "O", "O", "O", "O", "O", "O", "O", "Pb", "Pb", "Pb", "Pb", "Pb", "W", "W", "W", "W", "W", "O", "O", "O", "O", "O", "O", "O", "O", "O", "O", "O", "O", "O", "O", "O", "O", "O", "O", "O", "O", "Pb", "Pb", "Pb", "Pb", "Pb", "W", "W", "W", "W", "W", "O", "O", "O", "O", "O", "O", "O", "O", "O", "O", "O", "O", "O", "O", "O", "O", "O", "O", "O", "O", "Pb", "Pb", "Pb", "Pb", "Pb", "W", "W", "W", "W", "W", "O", "O", "O", "O", "O", "O", "O", "O", "O", "O", "Pb", "Pb", "Pb", "Pb", "Pb", "Pb", "Pb", "Pb", "Pb", "Pb", "Pb", "Pb", "Pb", "Pb", "Pb", "Pb", "Pb", "Pb", "Pb", "Pb", "Pb", "Pb", "Pb", "Pb", "Pb", "Pb", "Pb", "Pb", "Pb", "Pb", "Pb", "Pb", "Pb", "Pb", "Pb", "Pb", "Pb", "Pb", "Pb", "Pb", "Pb", "Pb", "Pb", "Pb", "Pb", "Pb", "Pb", "Pb", "Pb", "Pb", "Pb", "Pb", "Pb", "Pb", "Pb", "Pb", "Pb", "Pb", "Pb", "Pb"], "positions_angstrom": [[-4.708, 9.562, 5.5], [-4.708, 15.014, 5.5], [0.745, 4.11, 5.5], [0.745, 9.562, 5.5], [-4.708, 4.11, 5.5], [-0.926, 7.258, 5.535], [-0.926, 12.71, 5.535], [-6.378, 7.258, 5.535], [-6.378, 12.71, 5.535], [-0.926, 1.806, 5.535], [-2.641, 5.586, 6.462], [-2.641, 11.039, 6.462], [-8.093, 5.586, 6.462], [-8.093, 11.039, 6.462], [2.811, 11.039, 6.462], [-5.404, 8.331, 6.525], [-5.404, 13.784, 6.525], [0.048, 2.879, 6.525], [0.048, 8.331, 6.525], [-5.404, 2.879, 6.525], [-4.011, 7.398, 7.264], [-4.011, 12.85, 7.264], [-9.463, 7.398, 7.264], [1.441, 7.398, 7.264], [1.441, 12.85, 7.264], [-1.116, 9.194, 7.633], [-6.568, 3.741, 7.633], [-6.568, 9.194, 7.633], [4.336, 9.194, 7.633], [-1.116, 3.741, 7.633], [-1.188, 6.348, 8.341], [-1.188, 11.8, 8.341], [-6.641, 6.348, 8.341], [-6.641, 11.8, 8.341], [-1.188, 0.895, 8.341], [-4.071, 10.192, 8.387], [-4.071, 15.645, 8.387], [1.381, 4.74, 8.387], [1.381, 10.192, 8.387], [-4.071, 4.74, 8.387], [-2.675, 8.217, 9.351], [-2.675, 13.67, 9.351], [-8.127, 8.217, 9.351], [2.777, 8.217, 9.351], [-2.675, 2.765, 9.351], [-5.432, 5.448, 9.331], [-5.432, 10.901, 9.331], [-10.884, 5.448, 9.331], [0.021, 5.448, 9.331], [0.021, 10.901, 9.331], [-4.668, 6.716, 10.332], [-4.668, 12.168, 10.332], [-10.12, 6.716, 10.332], [0.785, 6.716, 10.332], [0.785, 12.168, 10.332], [-0.785, 9.641, 10.332], [-6.237, 4.189, 10.332], [-6.237, 9.641, 10.332], [4.668, 9.641, 10.332], [-0.785, 4.189, 10.332], [-1.976, 6.678, 11.537], [-1.963, 12.131, 11.527], [-7.418, 6.683, 11.526], [-7.421, 12.141, 11.522], [-1.967, 1.234, 11.517], [-3.473, 9.683, 11.509], [-3.478, 15.132, 11.502], [1.974, 4.23, 11.503], [1.971, 9.684, 11.506], [-3.482, 4.236, 11.51], [-5.419, 8.195, 12.305], [-5.419, 13.647, 12.301], [0.033, 2.743, 12.298], [0.031, 8.192, 12.306], [-5.421, 2.742, 12.306], [-2.726, 5.45, 12.557], [-2.71, 10.901, 12.548], [-8.171, 5.448, 12.539], [-8.169, 10.906, 12.538], [2.736, 10.907, 12.537], [-4.003, 6.33, 13.502], [-3.982, 11.788, 13.495], [-9.445, 6.32, 13.489], [1.466, 6.324, 13.496], [1.466, 11.78, 13.494], [-1.375, 10.106, 13.484], [-6.848, 4.652, 13.486], [-6.838, 10.113, 13.478], [4.062, 10.108, 13.476], [-1.39, 4.641, 13.483], [-1.398, 7.312, 14.431], [-1.365, 12.787, 14.436], [-6.822, 7.345, 14.44], [-6.827, 12.8, 14.445], [-1.371, 1.884, 14.426], [-3.925, 9.152, 14.298], [-3.953, 14.576, 14.305], [1.51, 3.672, 14.306], [1.501, 9.124, 14.305], [-3.942, 3.696, 14.3], [-5.425, 5.496, 15.292], [-5.412, 10.966, 15.28], [-10.869, 5.501, 15.27], [0.029, 5.475, 15.282], [0.045, 10.96, 15.289], [-2.702, 8.24, 15.28], [-2.705, 13.681, 15.276], [-8.143, 8.252, 15.288], [2.746, 8.244, 15.286], [-2.687, 2.808, 15.272], [-3.59, 7.133, 16.335], [-3.552, 12.544, 16.328], [-8.988, 7.118, 16.341], [1.892, 7.111, 16.348], [1.918, 12.592, 16.34], [-1.917, 9.399, 16.354], [-7.421, 3.949, 16.372], [-7.386, 9.44, 16.358], [3.488, 9.432, 16.355], [-1.917, 3.977, 16.346], [3.734, 16.493, 19.121], [2.979, 13.209, 19.166], [7.728, 20.864, 19.125], [7.023, 17.617, 19.029], [1.18, 18.67, 19.1], [0.484, 15.407, 19.202], [-0.301, 12.126, 19.219], [4.44, 19.77, 19.1], [-1.407, 20.824, 19.073], [-2.099, 17.58, 19.139], [-2.788, 14.342, 19.127], [1.9, 21.955, 19.109], [6.261, 14.331, 19.178], [-5.36, 16.487, 19.243], [-0.626, 24.11, 19.178], [5.066, 17.887, 21.998], [4.351, 14.621, 22.022], [3.611, 11.336, 22.065], [8.339, 18.969, 22.0], [2.516, 20.066, 22.005], [1.806, 16.801, 22.029], [1.072, 13.522, 22.058], [5.796, 21.144, 22.02], [-0.024, 22.242, 21.991], [-0.747, 18.972, 22.029], [-1.466, 15.704, 22.026], [3.248, 23.324, 22.042], [-3.293, 21.158, 22.03], [-4.009, 17.888, 22.039], [-4.743, 14.605, 22.058], [6.541, 19.076, 25.209], [5.814, 15.805, 25.209], [5.087, 12.533, 25.209], [4.36, 9.262, 25.209], [3.997, 21.257, 25.209], [3.27, 17.986, 25.209], [2.543, 14.714, 25.209], [1.816, 11.443, 25.209], [1.452, 23.438, 25.209], [0.725, 20.167, 25.209], [-0.002, 16.895, 25.209], [-0.728, 13.624, 25.209], [-1.819, 22.348, 25.209], [-2.546, 19.076, 25.209], [-3.273, 15.805, 25.209], [3.876, 16.168, 28.069], [3.149, 12.897, 28.069], [7.874, 20.53, 28.069], [7.147, 17.259, 28.069], [1.331, 18.349, 28.069], [0.604, 15.078, 28.069], [-0.123, 11.806, 28.069], [4.603, 19.44, 28.069], [-1.213, 20.53, 28.069], [-1.94, 17.259, 28.069], [-2.667, 13.987, 28.069], [2.058, 21.621, 28.069], [6.42, 13.987, 28.069], [-5.212, 16.168, 28.069], [-0.486, 23.802, 28.069]]}, "structure_relaxed_by_DFT": {"cell_angstrom": [[5.452, 10.905, 0.0], [-10.905, 5.452, 0.0], [0.0, 0.0, 33.569]], "elements": ["O", "O", "O", "O", "O", "O", "O", "O", "O", "O", "Pb", "Pb", "Pb", "Pb", "Pb", "W", "W", "W", "W", "W", "O", "O", "O", "O", "O", "O", "O", "O", "O", "O", "O", "O", "O", "O", "O", "O", "O", "O", "O", "O", "Pb", "Pb", "Pb", "Pb", "Pb", "W", "W", "W", "W", "W", "O", "O", "O", "O", "O", "O", "O", "O", "O", "O", "O", "O", "O", "O", "O", "O", "O", "O", "O", "O", "Pb", "Pb", "Pb", "Pb", "Pb", "W", "W", "W", "W", "W", "O", "O", "O", "O", "O", "O", "O", "O", "O", "O", "O", "O", "O", "O", "O", "O", "O", "O", "O", "O", "Pb", "Pb", "Pb", "Pb", "Pb", "W", "W", "W", "W", "W", "O", "O", "O", "O", "O", "O", "O", "O", "O", "O", "Pb", "Pb", "Pb", "Pb", "Pb", "Pb", "Pb", "Pb", "Pb", "Pb", "Pb", "Pb", "Pb", "Pb", "Pb", "Pb", "Pb", "Pb", "Pb", "Pb", "Pb", "Pb", "Pb", "Pb", "Pb", "Pb", "Pb", "Pb", "Pb", "Pb", "Pb", "Pb", "Pb", "Pb", "Pb", "Pb", "Pb", "Pb", "Pb", "Pb", "Pb", "Pb", "Pb", "Pb", "Pb", "Pb", "Pb", "Pb", "Pb", "Pb", "Pb", "Pb", "Pb", "Pb", "Pb", "Pb", "Pb", "Pb", "Pb", "Pb"], "positions_angstrom": [[-4.708, 9.562, 5.5], [-4.708, 15.014, 5.5], [0.745, 4.11, 5.5], [0.745, 9.562, 5.5], [-4.708, 4.11, 5.5], [-0.926, 7.258, 5.535], [-0.926, 12.71, 5.535], [-6.378, 7.258, 5.535], [-6.378, 12.71, 5.535], [-0.926, 1.806, 5.535], [-2.641, 5.586, 6.462], [-2.641, 11.039, 6.462], [-8.093, 5.586, 6.462], [-8.093, 11.039, 6.462], [2.811, 11.039, 6.462], [-5.404, 8.331, 6.525], [-5.404, 13.784, 6.525], [0.048, 2.879, 6.525], [0.048, 8.331, 6.525], [-5.404, 2.879, 6.525], [-4.011, 7.398, 7.264], [-4.011, 12.85, 7.264], [-9.463, 7.398, 7.264], [1.441, 7.398, 7.264], [1.441, 12.85, 7.264], [-1.116, 9.194, 7.633], [-6.568, 3.741, 7.633], [-6.568, 9.194, 7.633], [4.336, 9.194, 7.633], [-1.116, 3.741, 7.633], [-1.188, 6.348, 8.341], [-1.188, 11.8, 8.341], [-6.641, 6.348, 8.341], [-6.641, 11.8, 8.341], [-1.188, 0.895, 8.341], [-4.071, 10.192, 8.387], [-4.071, 15.645, 8.387], [1.381, 4.74, 8.387], [1.381, 10.192, 8.387], [-4.071, 4.74, 8.387], [-2.675, 8.217, 9.351], [-2.675, 13.67, 9.351], [-8.127, 8.217, 9.351], [2.777, 8.217, 9.351], [-2.675, 2.765, 9.351], [-5.432, 5.448, 9.331], [-5.432, 10.901, 9.331], [-10.884, 5.448, 9.331], [0.021, 5.448, 9.331], [0.021, 10.901, 9.331], [-4.668, 6.716, 10.332], [-4.668, 12.168, 10.332], [-10.12, 6.716, 10.332], [0.785, 6.716, 10.332], [0.785, 12.168, 10.332], [-0.785, 9.641, 10.332], [-6.237, 4.189, 10.332], [-6.237, 9.641, 10.332], [4.668, 9.641, 10.332], [-0.785, 4.189, 10.332], [-1.965, 6.656, 11.445], [-1.964, 12.11, 11.451], [-7.412, 6.652, 11.448], [-7.416, 12.116, 11.436], [-1.965, 1.205, 11.445], [-3.506, 9.694, 11.389], [-3.506, 15.148, 11.386], [1.951, 4.236, 11.38], [1.941, 9.698, 11.378], [-3.504, 4.243, 11.391], [-5.417, 8.189, 12.345], [-5.412, 13.652, 12.342], [0.037, 2.732, 12.341], [0.036, 8.199, 12.339], [-5.409, 2.739, 12.345], [-2.725, 5.429, 12.47], [-2.727, 10.879, 12.471], [-8.176, 5.424, 12.471], [-8.175, 10.881, 12.453], [2.723, 10.878, 12.464], [-3.943, 6.365, 13.43], [-3.943, 11.817, 13.437], [-9.391, 6.365, 13.431], [1.511, 6.356, 13.419], [1.511, 11.815, 13.432], [-1.382, 10.094, 13.391], [-6.831, 4.634, 13.392], [-6.83, 10.108, 13.383], [4.069, 10.092, 13.382], [-1.375, 4.643, 13.389], [-1.328, 7.323, 14.393], [-1.31, 12.779, 14.408], [-6.781, 7.326, 14.403], [-6.759, 12.8, 14.41], [-1.316, 1.875, 14.396], [-3.883, 9.196, 14.086], [-3.879, 14.648, 14.081], [1.564, 3.732, 14.088], [1.574, 9.188, 14.068], [-3.879, 3.745, 14.094], [-5.4, 5.53, 15.344], [-5.4, 11.013, 15.325], [-10.85, 5.545, 15.339], [0.054, 5.534, 15.308], [0.054, 11.014, 15.348], [-2.696, 8.288, 15.134], [-2.689, 13.745, 15.132], [-8.153, 8.284, 15.141], [2.761, 8.304, 15.132], [-2.682, 2.843, 15.138], [-3.646, 7.227, 16.173], [-3.638, 12.693, 16.172], [-9.098, 7.229, 16.185], [1.809, 7.237, 16.157], [1.831, 12.688, 16.181], [-1.973, 9.479, 16.2], [-7.433, 4.034, 16.205], [-7.43, 9.491, 16.192], [3.449, 9.514, 16.201], [-1.951, 4.035, 16.198], [3.803, 16.272, 19.028], [3.107, 12.984, 19.074], [7.812, 20.653, 19.042], [7.099, 17.372, 19.05], [1.27, 18.465, 19.052], [0.568, 15.162, 19.03], [-0.214, 11.902, 19.023], [4.544, 19.524, 19.04], [-1.295, 20.62, 19.042], [-1.985, 17.356, 19.027], [-2.727, 14.111, 19.08], [2.011, 21.722, 19.02], [6.366, 14.101, 19.041], [-5.266, 16.255, 19.062], [-0.553, 23.889, 19.012], [5.117, 17.765, 21.83], [4.428, 14.485, 21.839], [3.702, 11.211, 21.858], [8.412, 18.848, 21.845], [2.569, 19.955, 21.854], [1.869, 16.661, 21.849], [1.148, 13.393, 21.832], [5.871, 21.023, 21.817], [0.044, 22.127, 21.79], [-0.686, 18.84, 21.853], [-1.383, 15.58, 21.83], [3.339, 23.199, 21.844], [-3.24, 21.027, 21.869], [-3.939, 17.75, 21.838], [-4.671, 14.472, 21.842], [6.456, 19.257, 24.892], [5.729, 15.985, 24.892], [5.002, 12.714, 24.892], [4.275, 9.443, 24.892], [3.912, 21.438, 24.892], [3.184, 18.166, 24.892], [2.458, 14.895, 24.892], [1.73, 11.624, 24.892], [1.367, 23.619, 24.892], [0.64, 20.347, 24.892], [-0.087, 17.076, 24.892], [-0.814, 13.804, 24.892], [-1.904, 22.528, 24.892], [-2.631, 19.257, 24.892], [-3.358, 15.985, 24.892], [3.79, 16.349, 27.752], [3.063, 13.078, 27.752], [7.789, 20.711, 27.752], [7.062, 17.439, 27.752], [1.246, 18.53, 27.752], [0.519, 15.258, 27.752], [-0.208, 11.987, 27.752], [4.517, 19.62, 27.752], [-1.299, 20.711, 27.752], [-2.026, 17.439, 27.752], [-2.753, 14.168, 27.752], [1.973, 21.801, 27.752], [6.335, 14.168, 27.752], [-5.297, 16.349, 27.752], [-0.572, 23.982, 27.752]]}, "run_times": ["search of a film's placings with PET-MAD (180 atoms): 222 s on 16 vCPUs (AMD EPYC).", "r²SCAN+rVV10 relaxation of a slab, 5 runs (60 to 180 atoms): 50 to 687 s each on 16 vCPUs (AMD EPYC, Intel Xeon).", "r²SCAN+rVV10 levels of a slab (180 atoms): 186 s on 16 vCPUs (Intel Xeon)."]}